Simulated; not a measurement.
{"property": "adsorption energy", "adsorbate": "Hacac", "adsorbate_name": "acetylacetone (enol)", "adsorbate_formula": "C5H8O2", "surface": "bare Mo(110)", "series": ["Adsorption of the β-diketones on bare Mo(110), changing the end groups", "Adsorption of Hacac on the close-packed faces of bare metals, changing the metal", "Adsorption of Hacac on the metals, nitrides and oxides that meet in selective deposition, changing the surface"], "definition": "The energy of the slab with one adsorbate, less those of the relaxed clean slab and the free adsorbate, so that a negative one means binding. It has no zero-point, thermal or spin–orbit term.", "method": "Plane-wave PAW DFT, with a dipole correction and Gaussian smearing of 0.2 eV, extrapolated to none. r²SCAN+rVV10 relaxed the slabs at a cutoff of 570 eV with a Γ-centred 3×3 mesh. rev-vdW-DF2 and vdW-DF2 each relaxed the lowest structure and its references again, with no search of its own (so a looser form may be lower in it) and with the slab scaled to its own lattice, at 510 eV (570 for vdW-DF2). The free adsorbate is in a box, at Γ with 0.01 eV of smearing, relaxed from a conformer that the learned potential OrbMol chose. The DFT code's cutoffs are the middle of a smooth edge, and its single points have its search for lower electronic states. The slab's runs have no spin.", "slab": "The slab was cut from the bulk crystal, with 4 atomic layers. The lowest 2 are held at the bulk's places. Its cell has 64 Mo, and one adsorbate on one side, which is 0.89 per nm².", "search": "The learned potential PET-MAD with D3 and another learned potential proposed poses from 240 starts and 48 further moves. DFT took a few steps in 10 trials, and went on to relax 2. The search was for the whole molecule, and didn't look for its reactions, whose products may lie much lower. Starts were put in contact, so a barrier may lie between the gas and a structure here.", "known_errors": "Against 16 measured energies of NH₃ and small organic molecules on Cu, Ag, Au and Pt, r²SCAN+rVV10 failed our check. It missed them by 0.22 eV on average (31% of their mean), always binding too strongly, and changes between like cases by 0.22 eV (42%). The other methods' errors in the energies were 11% in rev-vdW-DF2, 34% in vdW-DF2 and 55% in RPBE (4 cases). Against the RPA on its own structures, on Cu, Ru, Mo and TiN, r²SCAN+rVV10 bound molecules more strongly by 0.42 eV on average (44%, in 38 cases), and atoms and radicals by 0.45 eV (12%, in 17). rev-vdW-DF2 did so by 21% and 13%. In 70 random cases, two searches that were at least as thorough as this one differed by over 0.05 eV in five (by up to 1.2 eV, or about 50%), and in a sixth only one of them found a minimum with the molecule whole. So a lower structure is missed in a few per cent or more. In 25 cases, 1.3 to 2 times the area moved the energy by 0.02 eV on average (1%), and 0.19 at most. On ten metallic faces two more held layers moved CO's and O's energies by 0.06 eV on average (2%), and by 0.13 at most.", "adsorption_energy_eV": {"r²SCAN+rVV10": -2.92, "rev-vdW-DF2": -2.56, "vdW-DF2": -1.44}, "agreement": "The 3 functionals agree on the sign. They span 1.48 eV, or 51% of r²SCAN+rVV10's value.", "log10_of_the_desorption_rate_per_s": {"about": "Only an estimate, which takes the binding energy for the barrier. Its prefactor of 1e16 per second is assumed, and could be off by two or three powers of ten. Each 0.1 eV of error in the energy is about another, and r²SCAN+rVV10 mostly binds too strongly, so the true rate is probably higher, and may lie outside the range. A reaction may come first.", "150 °C": {"r²SCAN+rVV10": -19, "range_over_the_functionals": [-19, -1]}, "300 °C": {"r²SCAN+rVV10": -10, "range_over_the_functionals": [-10, 3]}}, "in_r²SCAN+rVV10": {"geometry": {"about": "A bond here is a distance within 0.4 Å of the sum of two covalent radii, or 0.3 Å with H.", "binding": "2 of its O are each bonded to 1 Mo of the surface; 3 of its C are each bonded to 1 Mo of the surface; 1 of its C is bonded to 2 Mo of the surface; 2 of its H are each bonded to 1 Mo of the surface.", "bonds_to_the_surface": {"adsorbate O (which had bonds to 1 C) to surface Mo": {"ang": [2.04], "bond_index_ICOBI": [0.5]}, "adsorbate C (which had bonds to 2 C and 1 H) to surface Mo": {"ang": [2.22], "bond_index_ICOBI": [0.41]}, "adsorbate O (which had bonds to 1 C and 1 H) to surface Mo": {"ang": [2.22], "bond_index_ICOBI": [0.28]}, "adsorbate C (which had bonds to 2 C and 1 O) to surface Mo": {"ang": [2.4, 2.47, 2.52], "bond_index_ICOBI": [0.31, 0.22, 0.2]}, "adsorbate H (which had bonds to 1 C) to surface Mo": {"ang": [2.04, 2.12], "bond_index_ICOBI": [0.09, 0.07]}, "adsorbate C (which had bonds to 1 C and 3 H) to surface Mo": {"ang": [2.55], "bond_index_ICOBI": [0.11]}}, "height_of_its_lowest_C_over_the_outermost_Mo_ang": 2.0, "its_most_changed_bonds_free_and_adsorbed_ang": {"C–O": [[1.312, 1.452], [1.254, 1.373]], "C–C": [[1.376, 1.46], [1.486, 1.503], [1.426, 1.43], [1.501, 1.5]], "C–H": [[1.092, 1.147], [1.088, 1.131], [1.093, 1.088], [1.09, 1.095]]}, "largest_move_in_the_slab_but_for_H_ang": {"Mo": 0.13}, "shortest_distance_to_its_periodic_images_ang": 4.24}, "parts_of_the_energy_eV": {"straining_the_slab": 0.24, "straining_the_adsorbate": 2.55, "between_its_periodic_images_without_the_slab": -0.01, "joining_the_two_in_those_shapes": -5.7}, "rVV10's_term_within_the_whole_eV": -0.74, "bader_charges_e": {"net_on_the_adsorbate's_atoms": -1.25, "at_its_closest_bonds_before_and_after": {"adsorbate O (which had bonds to 1 C)": [-1.2, -1.16], "adsorbate C (which had bonds to 2 C and 1 H)": [-0.05, -0.19], "adsorbate O (which had bonds to 1 C and 1 H)": [-1.2, -1.15], "adsorbate C (which had bonds to 2 C and 1 O)": [0.68, 0.15]}}, "dipole_of_the_free_adsorbate_debye": 3.12, "work_function_clean_and_covered_eV": [4.74, 3.79], "d_band_centre_of_the_clean_site_from_the_fermi_level_eV": {"Mo": -0.22}, "other_relaxed_structures": [{"binding": "2 of its C are each bonded to 1 Mo of the surface; 2 of its O are each bonded to 2 Mo of the surface; 1 of its C is bonded to 2 Mo of the surface.", "closest_bonds": ["adsorbate C (which had bonds to 2 C and 1 O) to surface Mo, 2.17 Å", "adsorbate O (which had bonds to 1 C) to surface Mo, 2.09 Å"], "energy_from_the_same_zero_eV": -2.77}], "structure": {"about": "In Å, from the slab's nearest atom, with z along the outward normal.", "cell_ang": [[10.891, 0.0, 0.0], [-3.63, 10.268, 0.0], [0.0, 0.0, 28.0]], "adsorbate": ["C 1.66 2.02 2.59", "C 1.57 0.64 2.02", "O 0.31 0.09 2.01", "C 2.68 -0.24 2.19", "C 2.60 -1.67 1.90", "C 3.67 -2.53 2.51", "O 1.29 -2.26 2.10", "H 2.67 2.29 2.88", "H 0.98 2.09 3.45", "H 1.25 2.85 1.93", "H 3.55 0.12 2.74", "H 4.26 -3.22 1.81", "H 4.44 -1.94 3.01", "H 3.21 -3.23 3.21", "H 0.69 -1.49 2.29"], "nearest_atoms_of_the_slab": ["Mo 0.00 0.00 0.00", "Mo 3.68 -2.59 -0.04", "Mo 1.87 2.52 -0.06", "Mo 2.81 -0.02 -0.01", "Mo 0.93 -2.63 -0.06", "Mo 4.58 -5.17 -0.16", "Mo 6.42 -2.61 -0.14", "Mo -0.90 2.55 -0.15", "Mo 5.52 -0.02 -0.13", "Mo 4.61 2.53 -0.13", "Mo -1.78 -2.62 -0.13", "Mo 1.85 -5.18 -0.13", "Mo -2.69 -0.05 -0.12", "Mo 3.67 5.09 -0.12"]}}, "as_the_other_functionals_relaxed_it": {"rev-vdW-DF2": {"lattice_longer_by_percent": 0.1, "bond_from_its_O_to_Mo_ang": 2.05}, "vdW-DF2": {"lattice_longer_by_percent": 2.7, "binding": "2 of its O are each bonded to 1 Mo of the surface; 2 of its C are each bonded to 1 Mo of the surface.", "bond_from_its_O_to_Mo_ang": 2.1}}, "orbital_levels_from_the_vacuum_eV": {"about": "An empty level within 1.2 eV of the vacuum is left out.", "r²SCAN+rVV10": {"free_adsorbate": {"highest_filled": -6.14, "lowest_empty": -2.11}}}, "runs_below": "They are those on the slab with its adsorbate, and any that ran out of memory. The references' had like inputs, and are left out with their warnings. The first steps were stopped after six on purpose, which the DFT code can call a failure.", "run_times": ["relaxations with a learned potential, and not DFT (79 atoms): 34 s on one shared H100.", "search for poses with the learned potential PET-MAD-S 1.6.0 and D3 (79 atoms): 796 s on 16 vCPUs (AMD EPYC).", "r²SCAN+rVV10 first steps from several poses in the DFT code, 3 runs (79 atoms): 713 to 1,561 s each on 8 vCPUs (AMD EPYC).", "r²SCAN+rVV10 relaxation, 2 runs (79 atoms): 366 to 657 s each on 8 vCPUs (AMD EPYC).", "run in the DFT code that needed more memory, 2 runs: 310 to 520 s each on 8 vCPUs (AMD EPYC).", "r²SCAN+rVV10 single point (79 atoms): 298 s on 16 vCPUs (AMD EPYC).", "r²SCAN+rVV10 single point (79 atoms): 520 s on 8 vCPUs (Intel Xeon).", "rev-vdW-DF2 relaxation (79 atoms): 369 s on 8 vCPUs (AMD EPYC).", "rev-vdW-DF2 single point (79 atoms): 82 s on 8 vCPUs (AMD EPYC).", "vdW-DF2 relaxation (79 atoms): 914 s on 8 vCPUs (AMD EPYC).", "vdW-DF2 single point (79 atoms): 74 s on 16 vCPUs (AMD EPYC)."]}